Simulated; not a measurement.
{"formula": "Cu3InSe4", "space_group": "I-42m", "property": "optical response and colour of a metal", "method": {"name": "r²SCAN", "program": "dft", "known_error": "In our tests on 21 metals, its reflectance near 633 nm missed the measured one by 4 percentage points in the median, but by 19 to 28 in copper, TiN and AuAl₂, and in an earlier test by 38 in VN."}, "notes": ["The spectrum is that of independent particles, without local fields or spin–orbit coupling. The free electrons' damping isn't calculated, but taken as 0.1 eV. The transitions between bands are smeared by 0.1 eV, and their lifetimes, which would smooth peaks and dips, are left out.", "A reflectance is a flat surface's at normal incidence, and the colour is that of its mirror reflection in daylight. They and ε are means over polarisations. The film is free-standing and has that mean ε, and the sunlight is AM1.5G. The sphere is far smaller than the wavelength, and a value for a range is a mean over photon energy. The dip is the lowest clear local minimum from 390 to 750 nm, and its place is only rough.", "r²SCAN puts the filled d bands of Cu too high, so any transitions from them begin too low, in a true metal by some tenths of an eV.", "The lowest plasmon is taken as the first energy at which ε₁ rises through zero with an ε₂ under 2, or under 5 if that zero is sharp. The strongest peak of energy loss can lie far higher."], "structure": {"cell": {"a": 5.639, "c": 11.193}, "sites": [["Cu", "2a", 0, 0, 0], ["Cu", "4d", 0, 0.5, 0.25], ["In", "2b", 0, 0, 0.5], ["Se", "8i", 0.232, 0.232, 0.1335]], "relaxed_in": "r²SCAN", "starting_structure": "a guess, made by putting other elements into another crystal's structure, and relaxing or resizing it with learned potentials"}, "values": {"unscreened_plasma_energy_of_free_electrons_eV": 3.58, "least_unscreened_plasma_energy_over_polarisations_eV": 3.44, "polarisation_of_plasmon_and_onset": "along c", "lowest_plasmon_eV": 1.87, "interband_onset_eV": null, "width_of_clear_window_above_plasmon_eV": 0.41, "reflectance_percent": {"450 nm": 18, "550 nm": 12, "633 nm": 3, "650 nm": 5}, "permittivity_at_633_nm": {"ε1": 1.3, "ε2": 0.71}, "dip_in_reflectance": {"wavelength_nm": 630, "reflectance_percent": 3}, "interband_ε2": {"0.5 eV": 20, "0.75 eV": 23, "1 eV": 7.6, "1.25 eV": 3.3, "1.5 eV": 1.2, "2 eV": 0.52, "3 eV": 2.7, "5 eV": 7.0}, "colour_CIELAB": {"L*": 40, "a*": -15, "b*": -16, "C*": 22}, "sunlight_absorbed_by_an_opaque_piece_percent": 54, "daylight_through_a_10_nm_film_percent": 85, "width_of_hyperbolic_range_eV": 0.0, "absorption_of_a_small_sphere_in_water_um2_per_um3": {"400 to 700 nm": 8.9, "700 to 1350 nm": 32}, "mean_interband_ε2_from_800_to_2500_nm": 11}, "ground_state": {"method": "r²SCAN", "program": "dft", "energy_above_hull_meV_per_atom": 2, "magnetic_order": "none"}, "notes_on_the_results": {"notes": ["The free electrons' plasma energy is 3.58 eV (3.4 across c and 3.9 along c). The plasmon is given for light polarised along c, where the crystal conducts best. With the transitions between bands, the lowest plasmon lies at 1.87 eV, where that polarisation's ε₁ rises through zero and ε₂, with the free electrons' part, is 0.69. By axis, the lowest plasmons are: 1.80 eV across c and 1.87 eV along c.", "Up to 8 eV, the mean ε₂ of the transitions between bands has local peaks of 4.5 at 3.8 eV and 9.6 at 5.6 eV. For light polarised along c, the ε₂ of the transitions between bands is already over 1 at 0.3 eV, the lowest energy that is looked at, so no onset is given. But it falls under 1 higher up. Counting only energies below 5 eV, it stays there longest from 1.54 eV, and that stretch ends at 2.28 eV. It stays under 1 from the plasmon up to 2.28 eV, which is a clear window of 0.41 eV.", "Between 0.5 and 5 eV, a small sphere of it in water absorbs with its most prominent peak at 1.56 eV, where its cross-section for each volume is 107 μm² per μm³ and ε is −3.9 + 1.3i for the polarisation that absorbs most. The sphere's plasmon needs ε₁ near −3.5 and a small ε₂.", "From 7.56 eV to 7.83 eV, ε₁ is negative for one polarisation and positive for another, and that is the widest of several such stretches. But to count as hyperbolic it has to be larger in size than ε₂ in both, and no such range is 0.05 eV wide. Within that stretch it comes nearest at 7.65 eV, where ε is 0.65 + 6.9i across c and −0.67 + 6.8i along c.", "The remaining notes are on the crystal's structure and ground state.", "An estimate puts this formula's other structure higher. It rests on a stored DFT result in the DFT code's r²SCAN+rVV10, shifted by a fit to the scale of the DFT code's r²SCAN. Only the shift depends on a structure that a learned potential relaxed."]}, "run_times": {"this_property": ["r²SCAN single point with independent-particle optics (8 atoms, 392 k-points, 51 empty bands, k·p interpolation between the k-points): 33 min on 4 vCPUs (AMD EPYC)."]}}